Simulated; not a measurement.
{"title": "Selective deposition: binding and first reactions of BuSH [butanethiol] on 4H-SiC(0001), with one H on each top Si atom", "notation": "A star marks what is bound to the surface.", "series": [{"series": "Selective deposition: BuSH [butanethiol] on each surface", "what_changes": "the surface"}, {"series": "Selective deposition: each inhibitor on 4H-SiC(0001), with one H on each top Si atom", "what_changes": "the inhibitor"}], "method": {"slab": "The slab was cut from the bulk crystal, with 4 bilayers and an H-capped back. The lowest bilayer and its H are held. For this record DFT relaxed all but the 36 held atoms of the slab's 120 (Si₄₈C₄₈H₂₄), in a periodic cell of 10.65 by 10.65 Å at 120° (0.98 nm²) that is 32.5 Å high.", "dft": "Plane-wave PAW DFT, with a cutoff of 510 eV (around which the plane waves fade out), the Γ point alone, Gaussian smearing of 0.01 eV and a dipole correction. Each gas is one molecule in a box, at the same cutoff. Structures were converged on r²SCAN+rVV10's own forces, to 0.03 eV/Å unless a doubt says otherwise, by our optimiser, in which a learned potential only chooses the next point. Each energy is then a single point with a search for lower electronic states, magnetic ones included. The values in HSE06-D3(BJ), optB88-vdW, rev-vdW-DF2 and ωB97M-V are such single points on r²SCAN+rVV10's structures, and not those methods' own minima or saddles.", "search_for_poses": "Poses of the whole molecule were proposed by the learned potential PET-MAD-S 1.6.0 and another learned potential, from 240 starts and by brief heating. DFT relaxed 6 of the lowest. The bound state is the lowest that stayed whole, of those and of the reactions' own starts, and a lower one may exist.", "search_for_reactions": "The sorts of reaction were chosen by rule, from the molecule's groups and the face's sites. Each was searched with the potential PET-MAD (PET-MAD-S 1.6, learned from r²SCAN without spin), with D3(BJ) added, from many docked starts at a few sites of each kind and from the lowest poses, by climbing from half-made bonds and by driving them. A second search with a learned potential proposed further paths. DFT followed the likeliest paths of the likeliest sorts, going by their tops and by how firmly their products are held. A product is its own path's, and a lower one may lie at another site. A saddle has a negative curvature in DFT, and was followed down on both sides. No barrier was searched for between the gas, the bound state and a path's own start. A lower path, or another reaction altogether, may exist.", "warnings": "The optimiser's points go through the program's interface for dynamics, which can warn of a trajectory's energy whenever the search jumps to an unrelated structure. A real change of electronic state at a given structure shows against its single point, and is then listed as a doubt.", "states": "All of these are r²SCAN+rVV10's, unless a key names another method. An atom's number is its place in the cell, and a bonded neighbour is any atom within about 1.3 times the sum of the covalent radii, which at a saddle can be a mere contact. Energies count from the surface before the step, with any arriving gas far away. An imaginary wavenumber is from DFT's curvature along a direction that the optimiser's model gave, so its size is a lower limit. A slab's gap and edges are those of the whole thin slab at its k-points, surface states and underside included, so they aren't the material's own. Where a molecule has no bound empty level, its LUMO is a state of its box. The dipole is the whole cell's, and is positive where its positive end is on top. Lists of vibrations hold the other atoms still, and so can give a smaller imaginary one. Positions are those of the molecule and the atoms that hold it, with the vacuum along +z."}, "known_errors": ["This method's transition states missed our check against measurements: r²SCAN+rVV10 put 18 of 19, mostly of small molecules on silicon and metals, lower against the gas than experiments do, and was off by 0.38 eV on average (76% of their mean size, or 3.7 decades in a rate at 250 °C), and rev-vdW-DF2 by 0.30 eV (59%). A second check judged r²SCAN+rVV10's mean errors by pass marks that we fixed beforehand. Its measurements are mostly of small molecules, and its desorptions mostly of weakly bound ones, near 200 K. The 55 free-energy barriers to desorption from metals were 22% off, mostly too high, which passes, but is no better than guessing one value for all (rev-vdW-DF2 was 30% off, mostly too low, and misses). Without Au and Ag r²SCAN+rVV10's error is 32%, which would miss. The 31 on bare oxides and graphite were 18% off, which passes (rev-vdW-DF2 was 29% off, and misses). The 20 prefactors of desorption were 1.5 decades off, mostly too high, which only just passes, but is no better than guessing one value for all. The 16 free-energy barriers to a first reaction on metals were 26% off, mostly too low, which misses (rev-vdW-DF2 was 26% off, mostly too low, and misses). The 14 free-energy barriers to a layer's decomposition on metals were 51% off, mostly too high, which misses, and is no better than guessing one value for all (rev-vdW-DF2 was 50% off, and misses). The worst was four times too high, in a perfect layer that left its fragments no free site, and 3 more layers gave no value. The 10 chances that a precursor reacts at a collision were 4.2 decades off, too high in 8, which misses, and is no better than guessing one value for all (rev-vdW-DF2 was 4.0 decades off, too high in 8, and misses). About half of those references are our estimates from the dose that saturates a face, whereas the calculation is for its best site. The 12 chances that H₂ or CH₄ reacts at a collision with a metal were 1.6 decades off, too high in 12, which passes (rev-vdW-DF2 was 1.0 decades off, too high in 10, and passes). The 43 full layers' densities were 27% off, which misses. On metals the outcome was right for 42 of 43 molecules that react on heating, and 18 of 27 that leave whole, which misses. Another 5 of its slowest cases hadn't ended. No rate was checked for a precursor of Mo, Ru or Hf, on a native oxide, or for any precursor on a layer.", "In r²SCAN+rVV10, 39 bound states moved by 0.02 eV on average (1% of the binding), and by 0.2 eV at most. The tops of 34 fastest reactions moved by 0.11 eV (11% of the barrier): four were lower by 0.1 to 0.5 eV, and three were higher, the worst by 0.8 and 1.2 eV. Once a slower reaction's top fell by 0.5 eV, which made it the fastest. Both searches share their potentials and their rules for sites, so they can miss the same path.", "Outside the rates, energies are electronic ones, extrapolated to no smearing, with no zero-point, thermal or entropy terms and no spin–orbit coupling. They hold for this slab and coverage, and the slab's size wasn't varied for this case.", "The face is one ideal slab, without steps, defects or impurities other than any that its description names, and it carries one such molecule in each cell.", "These are calculated steps on ideal slabs, and no forecast of whether or where a film grows, even where the methods agree. A rule that we built on such steps called 22 of 50 published cases of selective deposition rightly (44%), where always saying “no selectivity” gets 25."], "binding": {"value": {"quantity": "adsorption energy, which is negative where it binds. With its sign turned it's the barrier to desorption, if none lies in the way of adsorption", "eV": {"r²SCAN+rVV10": -0.37, "HSE06-D3(BJ)": -0.5, "optB88-vdW": -0.51, "rev-vdW-DF2": -0.37, "ωB97M-V": -0.46}, "agreement": "The slab's 5 methods with dispersion agree on the sign, and span 0.14 eV, or 38% of r²SCAN+rVV10's value."}, "relaxed_poses_above_the_lowest_in_r²SCAN+rVV10_eV": "0.00, 0.00, 0.01, 0.01, 0.01, 0.03. These are the relaxations' own energies, before any search for a lower magnetic state.", "held_by": "no bond or hydrogen bond, going by distances", "shortest_distances_Å": {"its H to the face's H": 2.28}, "states": {"the surface alone": {"bonded_neighbours_Å": {"H113": "Si89 1.49", "H116": "Si92 1.49"}, "bader_charges_e": {"H113": -0.69, "H116": -0.69}, "gap_eV": {"r²SCAN+rVV10": 2.84, "HSE06-D3(BJ)": 3.43}, "band_edges_from_the_vacuum_eV": {"r²SCAN+rVV10": {"highest_filled": -6.14, "lowest_empty": -3.3}, "HSE06-D3(BJ)": {"highest_filled": -6.51, "lowest_empty": -3.08}}, "dipole_e_Å": -1.05}, "the free molecule": {"bonded_neighbours_Å": {"S125": "H135 1.34, C124 1.82", "H127": "C121 1.09", "H135": "S125 1.34"}, "bader_charges_e": {"S125": 0.0, "H127": -0.02, "H135": -0.06}, "homo_lumo_gap_eV": {"r²SCAN+rVV10": 5.37, "HSE06-D3(BJ)": 5.76}}, "the bound molecule": {"bonded_neighbours_Å": {"H113": "Si89 1.49", "H116": "Si92 1.49", "S125": "H135 1.34, C124 1.82", "H127": "C121 1.09", "H135": "S125 1.34"}, "bader_charges_e": {"H113": -0.69, "H116": -0.69, "S125": -0.01, "H127": -0.02, "H135": -0.05, "sum over the atoms from the gas": -0.01}, "gap_eV": {"r²SCAN+rVV10": 2.38, "HSE06-D3(BJ)": 3.18}, "dipole_e_Å": -1.14}}, "vibrations": {"method": "r²SCAN+rVV10, harmonic, with imaginary wavenumbers written as negative", "moving_atoms": "C4H10S", "zero_point_energy_less_the_reactants_eV": 0.01, "wavenumbers_per_cm": [3091, 3083, 3077, 3047, 3027, 3023, 3013, 3000, 2990, 2664, 1499, 1490, 1485, 1474, 1459, 1399, 1373, 1325, 1323, 1304, 1248, 1228, 1132, 1105, 1062, 1025, 953, 903, 852, 761, 729, 705, 394, 335, 252, 226, 154, 150, 123, 107, 58, 50, 24, 15, 9]}, "positions_Å": "Si89 0.00 6.15 15.26; Si92 2.66 7.69 15.27; H113 0.01 6.15 16.75; H116 2.66 7.68 16.76; C121 3.48 8.30 19.62; C122 1.96 8.39 19.54; C123 1.29 7.02 19.59; C124 -0.22 7.11 19.51; S125 -1.08 5.51 19.65; H126 3.80 7.84 20.56; H127 3.88 7.69 18.80; H128 3.94 9.28 19.55; H129 1.67 8.90 18.61; H130 1.58 9.01 20.36; H131 1.66 6.40 18.76; H132 1.57 6.50 20.51; H133 -0.53 7.60 18.58; H134 -0.62 7.70 20.34; H135 -0.49 4.92 18.60"}, "reactions": [{"sort": "coupling of its S–H with the face's Si–H, which frees H₂", "equation": "Si–H* + BuSH → Si–SBu* + H₂", "reacting_bonds": {"where_the_path's_search_began": "at a SiH bonded to three C, with that group's own hydrogen", "bonds_to_form": ["H120–H135", "S125–Si96"], "bonds_to_break": ["Si96–H120", "S125–H135"]}, "outcome": "One saddle was found on the path.", "clusters": "A value “on a cluster” is the slab's in ωB97M-V, plus the named method's less ωB97M-V's on C7H20SSi, which is cut from each structure around the reacting atoms, with H on its 9 cut bonds. A gas is its own cluster. Those runs are the DFT code's, all-electron and scalar-relativistic, with the functionals in x2c-TZVPPall with added diffuse functions, and with no counterpoise correction. CCSD(T) is on restricted Hartree–Fock orbitals, with a frozen core and frozen natural orbitals, in x2c-TZVPPall, and MP2 adds the step to x2c-QZVPPall with diffuse functions, without extrapolating. Whatever the cluster leaves out, such as most of a molecule's binding by dispersion, stays the hybrid's. As a test of the cut, the change from r²SCAN+rVV10 to ωB97M-V in the barrier differs by 0.03 eV between cluster and slab, or 1% of that value.", "values": [{"quantity": "barrier, from the bound molecule to the highest saddle", "eV": {"r²SCAN+rVV10": 2.18, "HSE06-D3(BJ)": 2.16, "optB88-vdW": 2.26, "rev-vdW-DF2": 2.12, "ωB97M-V": 2.48}, "agreement": "The slab's 5 methods with dispersion span 0.36 eV, or 17% of r²SCAN+rVV10's value."}, {"quantity": "energy of the highest saddle, from the reactants apart", "eV": {"r²SCAN+rVV10": 1.81, "CCSD(T) on a cluster": 2.05, "HSE06-D3(BJ)": 1.66, "optB88-vdW": 1.75, "rev-vdW-DF2": 1.74, "ωB97M-V": 2.02}, "agreement": "The slab's 5 methods with dispersion agree on the sign, and span 0.36 eV, or 20% of r²SCAN+rVV10's value."}, {"quantity": "reaction energy with all the products on the surface, from the reactants apart", "eV": {"r²SCAN+rVV10": -0.52, "CCSD(T) on a cluster": -0.6, "HSE06-D3(BJ)": -0.67, "optB88-vdW": -0.65, "rev-vdW-DF2": -0.54, "ωB97M-V": -0.59}, "agreement": "The slab's 5 methods with dispersion agree on the sign, and span 0.15 eV, or 29% of r²SCAN+rVV10's value."}, {"quantity": "reaction energy with the by-product in the gas, from the reactants apart", "eV": {"r²SCAN+rVV10": -0.49, "CCSD(T) on a cluster": -0.55, "HSE06-D3(BJ)": -0.61, "optB88-vdW": -0.58, "rev-vdW-DF2": -0.49, "ωB97M-V": -0.53}, "agreement": "The slab's 5 methods with dispersion agree on the sign, and span 0.12 eV, or 24% of r²SCAN+rVV10's value."}, {"quantity": "desorption energy of the by-product, which includes the surface's relaxation afterwards, with no barrier searched for", "eV": {"r²SCAN+rVV10": 0.04, "CCSD(T) on a cluster": 0.06, "HSE06-D3(BJ)": 0.06, "optB88-vdW": 0.07, "rev-vdW-DF2": 0.05, "ωB97M-V": 0.06}, "agreement": "The slab's 5 methods with dispersion agree on the sign, and span 0.03 eV, about a value near zero."}], "states": [{"state": "the path's start", "is": "a minimum", "energy_eV": -0.29, "lengths_Å": {"H120–H135": 2.76, "S125–Si96": 4.81, "Si96–H120": 1.49, "S125–H135": 1.34}, "bonded_neighbours_Å": {"Si96": "H120 1.49, C84 1.88, C81 1.88, C82 1.88", "H120": "Si96 1.49", "S125": "H135 1.34, C124 1.82", "H135": "S125 1.34"}, "bader_charges_e": {"Si96": 2.87, "H120": -0.69, "S125": -0.01, "H135": -0.05, "sum over the atoms from the gas": 0.0}, "gap_eV": {"r²SCAN+rVV10": 2.57, "HSE06-D3(BJ)": 3.36}, "dipole_e_Å": -1.02}, {"state": "the saddle", "is": "a saddle", "energy_eV": 1.81, "lengths_Å": {"H120–H135": 1.11, "S125–Si96": 2.54, "Si96–H120": 1.77, "S125–H135": 1.51}, "angles_deg": {"Si96–H120–H135": 90, "S125–H135–H120": 140, "H120–Si96–S125": 67, "H135–S125–Si96": 55}, "imaginary_wavenumber_per_cm": 974, "bonded_neighbours_Å": {"Si96": "H120 1.77, C81 1.88, C82 1.89, C84 1.94, S125 2.54", "H120": "Si96 1.77", "S125": "H135 1.51, C124 1.83, Si96 2.54", "H135": "S125 1.51"}, "bader_charges_e": {"Si96": 2.72, "H120": -0.54, "S125": -0.36, "H135": 0.2}, "gap_eV": {"r²SCAN+rVV10": 2.76, "HSE06-D3(BJ)": 3.35}, "dipole_e_Å": -0.68}, {"state": "the path's end", "is": "a minimum", "energy_eV": -0.52, "lengths_Å": {"H120–H135": 0.74, "S125–Si96": 2.15, "Si96–H120": 6.36, "S125–H135": 4.19}, "bonded_neighbours_Å": {"Si96": "C82 1.88, C81 1.89, C84 1.89, S125 2.15", "H120": "H135 0.74", "S125": "C124 1.83, Si96 2.15", "H135": "H120 0.74"}, "bader_charges_e": {"Si96": 2.84, "H120": -0.01, "S125": -0.78, "H135": 0.01}, "gap_eV": {"r²SCAN+rVV10": 2.82, "HSE06-D3(BJ)": 3.41}, "dipole_e_Å": -0.83}, {"state": "the surface after the step", "is": "a minimum", "lengths_Å": {"S125–Si96": 2.15}, "bonded_neighbours_Å": {"Si96": "C82 1.88, C81 1.89, C84 1.89, S125 2.15", "S125": "C124 1.83, Si96 2.15"}, "bader_charges_e": {"Si96": 2.84, "S125": -0.77}, "gap_eV": {"r²SCAN+rVV10": 2.82, "HSE06-D3(BJ)": 3.41}, "band_edges_from_the_vacuum_eV": {"r²SCAN+rVV10": {"highest_filled": -5.72, "lowest_empty": -2.9}, "HSE06-D3(BJ)": {"highest_filled": -6.12, "lowest_empty": -2.71}}, "dipole_e_Å": -0.82}, {"state": "the leaving gas", "is": "a molecule of H₂", "lengths_Å": {"H120–H135": 0.74}, "bonded_neighbours_Å": {"H120": "H135 0.74", "H135": "H120 0.74"}, "bader_charges_e": {"H120": 0.0, "H135": 0.0}, "homo_lumo_gap_eV": {"r²SCAN+rVV10": 10.91, "HSE06-D3(BJ)": 11.49}}], "vibrations_at_its_top": {"method": "r²SCAN+rVV10, harmonic, with imaginary wavenumbers written as negative", "moving_atoms": "C4H11SSi", "zero_point_energy_less_the_reactants_eV": -0.05, "wavenumbers_per_cm": [3109, 3099, 3087, 3055, 3049, 3038, 3017, 3012, 2997, 1581, 1500, 1493, 1481, 1467, 1454, 1421, 1404, 1372, 1370, 1316, 1295, 1247, 1210, 1192, 1111, 1076, 1069, 975, 938, 911, 876, 857, 809, 741, 654, 505, 489, 478, 370, 346, 287, 263, 182, 153, 121, 91, 74, 54, 42, 26, -956]}, "positions_Å": {"the saddle": "C81 7.10 -0.03 14.68; C82 7.11 3.10 14.68; C84 9.72 1.53 14.70; Si96 7.90 1.53 15.35; H120 6.52 1.56 16.46; C121 5.40 2.07 19.79; C122 6.71 1.57 20.39; C123 7.90 2.47 20.08; C124 8.18 2.69 18.60; S125 8.56 1.10 17.76; H126 5.21 3.11 20.05; H127 5.40 2.00 18.70; H128 4.55 1.48 20.14; H129 6.91 0.56 20.04; H130 6.61 1.51 21.48; H131 7.74 3.46 20.52; H132 8.80 2.06 20.56; H133 9.03 3.34 18.45; H134 7.32 3.13 18.09; H135 7.14 1.09 17.24", "the surface after the step": "C81 7.10 0.00 14.68; C82 7.11 3.08 14.68; C84 9.76 1.54 14.68; Si96 7.98 1.54 15.31; C121 5.52 2.34 20.11; C122 6.81 1.57 20.40; C123 8.07 2.29 19.92; C124 8.06 2.70 18.45; S125 7.83 1.20 17.43; H126 5.57 3.36 20.50; H127 5.32 2.40 19.04; H128 4.66 1.85 20.57; H129 6.75 0.59 19.93; H130 6.90 1.40 21.47; H131 8.20 3.21 20.50; H132 8.94 1.67 20.11; H133 9.00 3.19 18.19; H134 7.24 3.38 18.24"}}], "rates": {"about": "Rates are by transition-state theory, from each named method's energies on r²SCAN+rVV10's structures, with a value for each temperature. The spread is the range of the methods' logarithms. rev-vdW-DF2 and optB88-vdW are close kin, so their agreement shows little. Gases are ideal, with their translation, rigid rotation, symmetry number and spin. Calculated vibrations are r²SCAN+rVV10's harmonic ones, of the whole molecule and of the surface's light atoms that it engages. A small imaginary one counts as real, and any under 50 cm⁻¹ is raised to that. Every site is taken to cover 0.2 nm², to match the calculated one, to ignore its neighbours and to trap each molecule that strikes it while it's empty. Desorption follows from that by detailed balance. “At once” marks a constant over kT/h, about 10¹³ s⁻¹, where this theory fails and no spread is given. A reaction's rate is how fast an unreacted site is converted for good, if that were its only reaction. A product can fall back until its by-product leaves, or until a further step uses it up, which is assumed to take a second. Only the time that a site spends unreacted is counted, so a rate can exceed that step's. The rate includes the wait for a molecule, so it can't exceed the collisions, and methods that all reach that limit may still differ on the barrier. Tunnelling, other conformers and a weakly bound molecule's free gliding are left out, so the spread isn't the whole error. These are single steps on an ideal face, and not rates of growth.", "celsius": [150, 250, 350, 450], "gas_pressure_Pa": 10, "log10_collisions_with_a_site_per_second": [4.4, 4.4, 4.3, 4.3], "the_whole_molecule": {"vibrations": "calculated", "entropy_of_adsorption_J_per_mol_K_at_250_C_and_1_bar": -159, "desorption": {"log10_rate_constant_per_second": {"r²SCAN+rVV10": ["at once", "at once", "at once", "at once"], "rev-vdW-DF2": ["at once", "at once", "at once", "at once"], "optB88-vdW": [11.6, 12.6, "at once", "at once"], "HSE06-D3(BJ)": [11.8, 12.7, "at once", "at once"], "ωB97M-V": [12.2, 13.0, "at once", "at once"]}}, "log10_share_of_sites_taken_if_it_did_not_react": {"r²SCAN+rVV10": [-8.9, -9.6, -10.0, -10.3], "rev-vdW-DF2": [-8.8, -9.5, -10.0, -10.2], "optB88-vdW": [-7.2, -8.2, -8.8, -9.3], "HSE06-D3(BJ)": [-7.3, -8.3, -8.9, -9.4], "ωB97M-V": [-7.7, -8.6, -9.2, -9.6], "spread": [1.7, 1.4, 1.2, 1.0]}}, "reactions": [{"equation": "Si–H* + BuSH → Si–SBu* + H₂", "vibrations": "calculated", "over_its_transition_state_from_the_bound_molecule": {"log10_prefactor_per_second_at_250_C": 11.8, "arrhenius_activation_energy_eV_at_250_C": {"r²SCAN+rVV10": 2.1, "rev-vdW-DF2": 2.04, "optB88-vdW": 2.18, "HSE06-D3(BJ)": 2.08, "ωB97M-V": 2.4}, "log10_rate_constant_per_second": {"r²SCAN+rVV10": [-13.3, -8.5, -5.2, -2.9], "rev-vdW-DF2": [-12.5, -7.9, -4.7, -2.4], "optB88-vdW": [-14.2, -9.2, -5.9, -3.4], "HSE06-D3(BJ)": [-13.0, -8.3, -5.1, -2.7], "ωB97M-V": [-16.9, -11.4, -7.7, -5.0], "spread": [4.4, 3.5, 3.0, 2.6]}}, "log10_reverse_rate_constant_per_second": {"r²SCAN+rVV10": [-17.9, -12.7, -9.2, -6.7], "rev-vdW-DF2": [-17.3, -12.2, -8.8, -6.3], "optB88-vdW": [-18.7, -13.4, -9.7, -7.1], "HSE06-D3(BJ)": [-17.9, -12.7, -9.2, -6.7], "ωB97M-V": [-21.1, -15.3, -11.4, -8.5], "spread": [3.8, 3.1, 2.6, 2.2]}, "desorption_of_its_by_product": {"log10_prefactor_per_second_at_250_C": 11.4, "log10_rate_constant_per_second": {"r²SCAN+rVV10": [12.1, 12.0, 11.9, 11.8], "rev-vdW-DF2": [11.8, 11.8, 11.7, 11.6], "optB88-vdW": [11.6, 11.6, 11.6, 11.5], "HSE06-D3(BJ)": [11.7, 11.7, 11.6, 11.6], "ωB97M-V": [11.8, 11.7, 11.7, 11.6], "spread": [0.5, 0.4, 0.3, 0.3]}}, "log10_chance_that_a_colliding_molecule_reacts_before_it_leaves": {"r²SCAN+rVV10": [-26.6, -22.4, -19.6, -17.5], "rev-vdW-DF2": [-25.8, -21.8, -19.0, -17.0], "optB88-vdW": [-25.8, -21.8, -19.1, -17.0], "HSE06-D3(BJ)": [-24.8, -21.0, -18.3, -16.4], "ωB97M-V": [-29.0, -24.4, -21.2, -18.9], "spread": [4.2, 3.4, 2.9, 2.5]}, "log10_rate_per_site_per_second": {"r²SCAN+rVV10": [-22.2, -18.0, -15.2, -13.2], "rev-vdW-DF2": [-21.3, -17.4, -14.7, -12.7], "optB88-vdW": [-21.4, -17.4, -14.7, -12.7], "HSE06-D3(BJ)": [-20.4, -16.6, -14.0, -12.1], "ωB97M-V": [-24.6, -20.0, -16.9, -14.6], "spread": [4.2, 3.4, 2.9, 2.5]}}]}, "notes_on_the_results": {"doubts": ["It ends on a hexagonally stacked bilayer, which is one of this polytype's two sorts of terrace."]}, "run_times": ["placing of the adsorbate's starts, by geometry alone: 6 s on 4 vCPUs (Intel Xeon).", "relaxations with a learned potential, and not DFT, 2 runs (135 atoms): 1 to 30 s each on one shared H100.", "anneals by molecular dynamics, and relaxations with a learned potential, and not DFT, 2 runs (133 to 135 atoms): 52 to 59 s each on one shared H100.", "search for poses with the learned potential PET-MAD-S 1.6.0 and D3 (135 atoms): 1,278 s on 16 vCPUs (AMD EPYC).", "r²SCAN+rVV10 relaxation, with the learned potential PET-MAD choosing the steps, 11 runs (120 to 135 atoms): 29 to 114 s each on 16 vCPUs (AMD EPYC, Intel Xeon).", "r²SCAN+rVV10 single point, with a search for lower electronic states, 9 runs (120 to 135 atoms): 36 to 150 s each on 16 vCPUs (AMD EPYC, Intel Xeon).", "r²SCAN+rVV10 relaxation of a molecule in the DFT code, with the learned potential PET-MAD choosing the steps, 2 runs (2 to 15 atoms): 9 to 24 s each on 8 vCPUs (AMD EPYC).", "r²SCAN+rVV10 single point of a molecule in the DFT code, with a search for lower electronic states, 2 runs (2 to 15 atoms): 14 to 36 s each on 8 vCPUs (AMD EPYC).", "search for the step's paths with the learned potential PET-MAD and D3(BJ) (135 atoms): 1,881 s on 16 vCPUs (AMD EPYC).", "first guesses at the step's saddles with the learned potential PET-MAD and D3(BJ) (135 atoms): 820 s on 16 vCPUs (AMD EPYC).", "searches for saddles and their ends with a learned potential, and not DFT, 3 runs (135 atoms): 48 to 101 s each on one shared H100.", "turning groups about their bonds, with no energies: 2 s on 4 vCPUs (Intel Xeon).", "checks of the proposed structures with the learned potential PET-MAD and D3(BJ) (135 atoms): 132 s on 8 vCPUs (AMD EPYC).", "r²SCAN+rVV10 search for saddles and their ends in the DFT code, with the learned potential PET-MAD choosing the steps (135 atoms): 1,150 s on 32 vCPUs (Intel Xeon).", "rev-vdW-DF2 single point of a molecule in the DFT code, with a search for lower electronic states, 2 runs (2 to 15 atoms): 14 to 18 s each on 8 vCPUs (AMD EPYC).", "optB88-vdW single point of a molecule in the DFT code, with a search for lower electronic states, 2 runs (2 to 15 atoms): 19 to 32 s each on 8 vCPUs (AMD EPYC, Intel Xeon).", "HSE06-D3(BJ) single point of a molecule in the DFT code, with a search for lower electronic states, 2 runs (2 to 15 atoms): 32 to 35 s each on 8 vCPUs (AMD EPYC, Intel Xeon).", "ωB97M-V single point of a molecule in the DFT code, with a search for lower electronic states, 2 runs (2 to 15 atoms): 86 to 89 s each on 8 vCPUs (AMD EPYC, Intel Xeon).", "rev-vdW-DF2 single point, with a search for lower electronic states, 2 runs (120 to 135 atoms): 63 to 215 s each on 16 vCPUs (Intel Xeon).", "optB88-vdW single point, with a search for lower electronic states, 2 runs (120 to 135 atoms): 26 to 43 s each on 16 vCPUs (AMD EPYC).", "HSE06-D3(BJ) single point, with a search for lower electronic states, 2 runs (120 to 135 atoms): 120 to 281 s each on 16 vCPUs (AMD EPYC, Intel Xeon).", "ωB97M-V single point, with a search for lower electronic states, 2 runs (120 to 135 atoms): 385 to 529 s each on 16 vCPUs (AMD EPYC, Intel Xeon).", "rev-vdW-DF2 single points on 4 structures in the DFT code, with a search for lower electronic states (135 atoms): 121 s on 16 vCPUs (AMD EPYC).", "optB88-vdW single points on 4 structures in the DFT code, with a search for lower electronic states (135 atoms): 126 s on 16 vCPUs (AMD EPYC).", "HSE06-D3(BJ) single points on 4 structures in the DFT code, with a search for lower electronic states (135 atoms): 416 s on 16 vCPUs (AMD EPYC).", "ωB97M-V single points on 4 structures in the DFT code, with a search for lower electronic states (135 atoms): 2,588 s on 16 vCPUs (Intel Xeon).", "r²SCAN+rVV10 force constants by finite differences in the DFT code, 9 runs (120 to 135 atoms): 78 to 1,065 s each on 16 vCPUs (AMD EPYC, Intel Xeon).", "r²SCAN+rVV10 force constants by finite differences in the DFT code, 2 runs (2 to 15 atoms): 40 to 335 s each on 8 vCPUs (AMD EPYC, Intel Xeon).", "single points of a molecule or a capped cluster in HSE06-D3(BJ), ωB97M-V, r²SCAN+rVV10, in a triple-zeta basis, in the DFT code, 7 runs (2 to 29 atoms): 4 to 31 s each on 8 vCPUs (AMD EPYC, Intel Xeon).", "CCSD(T) of a molecule or a capped cluster in a triple-zeta basis, with MP2 in a quadruple-zeta one, in the DFT code, 3 runs (2 to 15 atoms): 4 to 66 s each on 8 vCPUs (AMD EPYC, Intel Xeon).", "CCSD(T) of a molecule or a capped cluster in a triple-zeta basis, with MP2 in a quadruple-zeta one, in the DFT code, 4 runs (27 to 29 atoms): 208 to 610 s each on 16 vCPUs (AMD EPYC, Intel Xeon)."]}